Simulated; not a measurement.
{"molecule": "Mo(NtBu)2(NH2)", "what": "How amidobis(tert-butylimido)molybdenum ionises, takes up an electron and breaks into ions, in the gas", "formula": "C8H20MoN3", "ligands": {"NtBu": "tert-butylimido", "NH2": "amido"}, "about": "Each species is calculated as one molecule in vacuum, in its lowest form found. Molecules are chosen to fill series, and some have never been made.", "series": ["The ions of Mo(NtBu)2X, in the gas", "The ions of Mo(NtBu)ₙ(NH2), in the gas", "The ions of Mo(NtBu)2(NH2)ₙ, in the gas", "Ions by the loss of NtBu from Mo(NtBu)2X, in the gas", "Ions by the loss of NtBu from Mo(NtBu)2(NH2)ₙ, in the gas", "Ions by the loss of X from Mo(NtBu)2X, in the gas", "Ions by the loss of NH2 from Mo(NtBu)ₙ(NH2), in the gas"], "method": {"program": "PySCF 2.15.1, with density fitting. Our own code converges most of its orbitals, by direct minimisation, moves the atoms, and does some of its sums in a faster order.", "structures": "Relaxed in ωB97X-D3(BJ) and def2-TZVP (def2-SVP on C and H past 12 atoms), with core potentials beyond Kr, and with diffuse s and p functions for an anion. Differences of its forces gave the harmonic vibrations. Hirshfeld's charges and spins rest on spherical, spin-restricted Hartree–Fock atoms in their ground configurations, with fractional fillings.", "search": "A neutral's shapes, conformers and spins were searched with the learned potential OrbMol-v2, and then with DFT. Each ion was relaxed in its likely spins, first in def2-SVP, from the neutral's structure, from forms that the potential proposed and, with up to 8 atoms, from stretched and bent ones. It's the lowest form that any start reached, even if its bonds changed. Other isomers weren't searched for, and may lie lower.", "energies": "Differences of single points on those structures, with all electrons and scalar relativity (X2C), in x2c-TZVPPall with diffuse s, p and d functions (on H, x2c-TZVPall with a diffuse s). Each electronic state is the lowest found in ωB97X-D3(BJ), and the other methods start from it. Open shells are unrestricted, and so is a singlet where that was found to lower it. The main method is ωB97M-V, whose VV10 term is added after convergence, and B2GP-PLYP is a double hybrid. Each species has the spin that is lowest in ωB97M-V, unless all three other functionals put another lower. PBE0, and r²SCAN more so, tend to spread a hole or an extra electron too widely, which makes such ions too stable. An anion counts only if it holds its electron, in ωB97M-V and at its own structure, since the energy of one that doesn't depends on the basis.", "shared_terms": "Every method's value includes the same spin–orbit shift, from two-component X2C with Boettger's screening, in a split-valence basis, with 30% exact and 70% non-collinear Slater exchange, whose spin part is scaled where a transition metal's spin would otherwise change. In tests that scaling itself lowered a state by up to 0.14 eV (2% of an ionisation energy), and which states had it isn't recorded. The shift can also miss much of a degenerate level's lowering, which matters most in small radicals of heavy metals. Adiabatic values and thresholds are for 0 K, with the same unscaled zero-point energies. Vertical ones have none. An affinity is positive where the anion lies below the neutral.", "neutrals_whose_search_was_refined_in_PBE0-D3(BJ)_in_dft": ["Mo(NtBu)2(NH2)", "Mo(NtBu)2", "NH2"]}, "checks_against_measurements": ["On 24 measured vertical ionisation energies of transition metals' compounds (d⁰ and d¹⁰ halides and oxides, metallocenes and two carbonyls), ωB97M-V is off by a mean of 0.22 eV (2.3%), which passes the limit of 5% that was set beforehand, as do its trends. It had no case like this one, so this counts as unchecked.", "On 23 measured adiabatic ionisation energies of transition metals' compounds (small oxides, carbonyls, Cp compounds and three monofluorides), ωB97M-V is off by a mean of 0.22 eV (2.9%), which passes the limit of 5% that was set beforehand, as do its trends. It had no case like this one, so this counts as unchecked.", "On 36 measured adiabatic electron affinities of transition metals' compounds (mostly oxides and carbonyls, with only two halides), ωB97M-V is off by a mean of 0.20 eV (9.8%), which passes the limit of 12% that was set beforehand, as do its trends. It had no case like this one, so this counts as unchecked.", "On 14 measured vertical detachment energies (two thirds of them of metal halides' closed-shell anions), ωB97M-V is off by a mean of 0.13 eV (2.7%), but that is too few to judge. It gave no value for 1 more. Its mean signed error is -2.0%, and its largest is 0.22 eV. Its differences between related molecules are 17% off, and 5 of the 5 that are clearly not zero have the right sign. The other methods' mean errors are PBE0-D3(BJ) 11.1% on 14, r²SCAN-D4 15.0% on 14, B2GP-PLYP-D3(BJ) 5.4% on 14, CCSD(T) 1.2% on 14.", "On 16 measured thresholds of dissociative ionisation (of halomethanes, three hydrides and three carbonyls), ωB97M-V is off by a mean of 0.25 eV (2.1%), which passes the limit of 3% that was set beforehand, as do its trends. It had no case like this one, so this counts as unchecked.", "Vertical affinities and the other thresholds have no check of their own."], "check_of_the_search": "120 of these molecules, of up to 25 atoms, were drawn at random and calculated again from other starts, with twice the search. Of 63 main-group ones, 59 kept their ionisation energies and adiabatic affinity within 0.05 eV (about 0.5% of an ionisation energy), and in 1 a value changed by over 0.2 eV or only one search found the ion. Of 57 with a transition metal, 54 kept their ionisation energies and adiabatic affinity within 0.05 eV (about 0.5% of an ionisation energy), and in none a value changed by over 0.2 eV or only one search found the ion.", "check_in_a_second_code": "Psi4 1.11 repeated ωB97M-V's single points for 56 small molecules drawn at random, from its own first guess and with no search for the electronic state. Of 99 adiabatic ionisation energies and affinities, 88 agree within 0.02 eV (about 0.2% of an ionisation energy, or 1% of an affinity), and 9 differ by over 0.1 eV. In 8 of those Psi4's total energies are the higher, as they would be if it stopped in a higher state. The median difference is 0.3 meV. ", "doubts": ["Some of these results are doubtful; see the notes after them."], "ionisation": {"vertical_ionisation_energy": {"eV": {"ωB97M-V": 7.14, "PBE0-D3(BJ)": 7.03, "r²SCAN-D4": 6.94, "B2GP-PLYP-D3(BJ)": 6.76}, "agreement": "They agree on its sign, and span 0.38 eV (5% of ωB97M-V's).", "of_which_eV": {"spin–orbit": 0.0}}, "adiabatic_ionisation_energy": {"eV": {"ωB97M-V": 6.72, "PBE0-D3(BJ)": 6.54, "r²SCAN-D4": 6.49, "B2GP-PLYP-D3(BJ)": 6.25}, "agreement": "They agree on its sign, and span 0.47 eV (7% of ωB97M-V's).", "of_which_eV": {"zero-point": 0.05, "spin–orbit": 0.0}}, "the_ion's_relaxation_from_the_neutral's_structure_in_ωB97M-V_eV": -0.48, "the_orbital_that_is_emptied_in_ωB97M-V": {"percent_on": {"Mo 4d": 59, "Mo 5s": 21, "N 2p": 14, "beyond the free atoms' filled and partly filled shells": 4}, "rms_radius_Å": 1.5, "without_that_electron_it_is_a": "singlet"}}, "attachment": {"vertical_electron_affinity": {"eV": {"ωB97M-V": 0.98, "PBE0-D3(BJ)": 0.76, "r²SCAN-D4": 0.71, "B2GP-PLYP-D3(BJ)": 0.82}, "agreement": "They agree on its sign, and span 0.27 eV (28% of ωB97M-V's).", "of_which_eV": {"spin–orbit": 0.0}}, "adiabatic_electron_affinity": {"eV": {"ωB97M-V": 1.23, "PBE0-D3(BJ)": 0.98, "r²SCAN-D4": 0.95, "B2GP-PLYP-D3(BJ)": 1.05}, "agreement": "They agree on its sign, and span 0.28 eV (23% of ωB97M-V's).", "of_which_eV": {"zero-point": 0.08, "spin–orbit": 0.0}}, "anion's_vertical_detachment_energy": {"eV": {"ωB97M-V": 1.22, "PBE0-D3(BJ)": 0.97, "r²SCAN-D4": 0.92, "B2GP-PLYP-D3(BJ)": 1.13}, "agreement": "They agree on its sign, and span 0.30 eV (25% of ωB97M-V's).", "of_which_eV": {"spin–orbit": 0.0}}, "the_ion's_relaxation_from_the_neutral's_structure_in_ωB97M-V_eV": -0.16, "the_extra_electron's_orbital_in_the_relaxed_anion_in_ωB97M-V": {"percent_on": {"Mo 4d": 66, "Mo 5s": 29}, "rms_radius_Å": 1.6, "without_that_electron_it_is_a": "doublet"}}, "breaking": {"a_threshold_is": "The least energy that an electron has to bring, for two parts at rest in their lowest forms. An ion can appear later than that, since no barrier or rate of breaking is calculated, and attachment happens only at the molecule's resonances, which aren't calculated either. A negative threshold means that the step gives out energy. To break a bond into neutrals or an ion pair, an electron usually has to excite the molecule first, which can take several eV more than the energy given. Only the breaks that are listed were calculated, and another, such as one within a ligand or the loss of H2 or HX, may need less.", "breaks": [{"parts": [{"species": "Mo(NtBu)(NH2)", "name": "amido(tert-butylimido)molybdenum", "spins": {"Mo(NtBu)(NH2)": "quartet", "Mo(NtBu)(NH2)⁺": "triplet", "Mo(NtBu)(NH2)⁻": "triplet"}, "in_ωB97M-V_eV": {"adiabatic ionisation energy": 6.58, "adiabatic electron affinity": 0.9}}, {"species": "NtBu", "name": "tert-butylnitrene", "spins": {"NtBu": "triplet", "NtBu⁺": "doublet", "NtBu⁻": "doublet"}, "in_ωB97M-V_eV": {"adiabatic ionisation energy, to NtBu⁺ (rearranged)": 6.0, "adiabatic electron affinity": 0.28}, "notes": ["NtBu⁺ has 1 stretched or broken C–C bond (2.60 Å) and 1 new C–N contact at a bonding distance (1.42 Å)."]}], "thresholds": [{"bond dissociation energy at 0 K": "Mo(NtBu)2(NH2) → Mo(NtBu)(NH2) + NtBu", "eV": {"ωB97M-V": 4.65, "PBE0-D3(BJ)": 4.58, "r²SCAN-D4": 4.71, "B2GP-PLYP-D3(BJ)": 5.21}, "agreement": "They agree on its sign, and span 0.63 eV (14% of ωB97M-V's).", "of_which_eV": {"zero-point": -0.15, "spin–orbit": 0.0}}, {"dissociative ionisation": "e⁻ + Mo(NtBu)2(NH2) → Mo(NtBu)(NH2)⁺ + NtBu + 2 e⁻", "eV": {"ωB97M-V": 11.23, "PBE0-D3(BJ)": 11.1, "r²SCAN-D4": 11.19, "B2GP-PLYP-D3(BJ)": 11.78}, "agreement": "They agree on its sign, and span 0.68 eV (6% of ωB97M-V's).", "of_which_eV": {"zero-point": -0.12, "spin–orbit": 0.0}, "dissociation_energy_of_Mo(NtBu)2(NH2)⁺_into_these_in_ωB97M-V_eV": 4.51}, {"dissociative ionisation": "e⁻ + Mo(NtBu)2(NH2) → Mo(NtBu)(NH2) + NtBu⁺ (rearranged) + 2 e⁻", "eV": {"ωB97M-V": 10.65, "PBE0-D3(BJ)": 10.51, "r²SCAN-D4": 10.61, "B2GP-PLYP-D3(BJ)": 11.22}, "agreement": "They agree on its sign, and span 0.71 eV (7% of ωB97M-V's).", "of_which_eV": {"zero-point": -0.15, "spin–orbit": 0.0}, "dissociation_energy_of_Mo(NtBu)2(NH2)⁺_into_these_in_ωB97M-V_eV": 3.93}, {"dissociative attachment": "e⁻ + Mo(NtBu)2(NH2) → Mo(NtBu)(NH2)⁻ + NtBu", "eV": {"ωB97M-V": 3.75, "PBE0-D3(BJ)": 3.99, "r²SCAN-D4": 4.18, "B2GP-PLYP-D3(BJ)": 4.43}, "agreement": "They agree on its sign, and span 0.68 eV (18% of ωB97M-V's).", "of_which_eV": {"zero-point": -0.2, "spin–orbit": 0.0}, "dissociation_energy_of_Mo(NtBu)2(NH2)⁻_into_these_in_ωB97M-V_eV": 4.98}, {"dissociative attachment": "e⁻ + Mo(NtBu)2(NH2) → Mo(NtBu)(NH2) + NtBu⁻", "eV": {"ωB97M-V": 4.37, "PBE0-D3(BJ)": 4.38, "r²SCAN-D4": 4.42, "B2GP-PLYP-D3(BJ)": 4.97}, "agreement": "They agree on its sign, and span 0.60 eV (14% of ωB97M-V's).", "of_which_eV": {"zero-point": -0.23, "spin–orbit": 0.0}, "dissociation_energy_of_Mo(NtBu)2(NH2)⁻_into_these_in_ωB97M-V_eV": 5.6}, {"ion pair": "e⁻ + Mo(NtBu)2(NH2) → Mo(NtBu)(NH2)⁻ + NtBu⁺ (rearranged) + e⁻", "eV": {"ωB97M-V": 9.75, "PBE0-D3(BJ)": 9.91, "r²SCAN-D4": 10.08, "B2GP-PLYP-D3(BJ)": 10.43}, "agreement": "They agree on its sign, and span 0.68 eV (7% of ωB97M-V's).", "of_which_eV": {"zero-point": -0.2, "spin–orbit": 0.0}}]}, {"parts": [{"species": "Mo(NtBu)2", "name": "bis(tert-butylimido)molybdenum", "spins": {"Mo(NtBu)2": "triplet", "Mo(NtBu)2⁺": "doublet", "Mo(NtBu)2⁻": "quartet"}, "in_ωB97M-V_eV": {"adiabatic ionisation energy": 6.25, "adiabatic electron affinity": 1.4}}, {"species": "NH2", "name": "amino radical", "spins": {"NH2": "doublet", "NH2⁺": "triplet", "NH2⁻": "singlet"}, "in_ωB97M-V_eV": {"adiabatic ionisation energy": 11.11, "adiabatic electron affinity": 0.67}}], "thresholds": [{"bond dissociation energy at 0 K": "Mo(NtBu)2(NH2) → Mo(NtBu)2 + NH2", "eV": {"ωB97M-V": 4.08, "PBE0-D3(BJ)": 3.98, "r²SCAN-D4": 3.95, "B2GP-PLYP-D3(BJ)": 4.15}, "agreement": "They agree on its sign, and span 0.20 eV (5% of ωB97M-V's).", "of_which_eV": {"zero-point": -0.18, "spin–orbit": 0.0}}, {"dissociative ionisation": "e⁻ + Mo(NtBu)2(NH2) → Mo(NtBu)2⁺ + NH2 + 2 e⁻", "eV": {"ωB97M-V": 10.33, "PBE0-D3(BJ)": 10.12, "r²SCAN-D4": 10.08, "B2GP-PLYP-D3(BJ)": 10.61}, "agreement": "They agree on its sign, and span 0.53 eV (5% of ωB97M-V's).", "of_which_eV": {"zero-point": -0.15, "spin–orbit": 0.0}, "dissociation_energy_of_Mo(NtBu)2(NH2)⁺_into_these_in_ωB97M-V_eV": 3.61}, {"dissociative ionisation": "e⁻ + Mo(NtBu)2(NH2) → Mo(NtBu)2 + NH2⁺ + 2 e⁻", "eV": {"ωB97M-V": 15.19, "PBE0-D3(BJ)": 15.07, "r²SCAN-D4": 15.03, "B2GP-PLYP-D3(BJ)": 15.23}, "agreement": "They agree on its sign, and span 0.20 eV (1% of ωB97M-V's).", "of_which_eV": {"zero-point": -0.24, "spin–orbit": 0.0}, "dissociation_energy_of_Mo(NtBu)2(NH2)⁺_into_these_in_ωB97M-V_eV": 8.47}, {"dissociative attachment": "e⁻ + Mo(NtBu)2(NH2) → Mo(NtBu)2⁻ + NH2", "eV": {"ωB97M-V": 2.68, "PBE0-D3(BJ)": 2.67, "r²SCAN-D4": 2.69, "B2GP-PLYP-D3(BJ)": 3.05}, "agreement": "They agree on its sign, and span 0.38 eV (14% of ωB97M-V's).", "of_which_eV": {"zero-point": -0.26, "spin–orbit": 0.0}, "dissociation_energy_of_Mo(NtBu)2(NH2)⁻_into_these_in_ωB97M-V_eV": 3.9}, {"dissociative attachment": "e⁻ + Mo(NtBu)2(NH2) → Mo(NtBu)2 + NH2⁻", "eV": {"ωB97M-V": 3.41, "PBE0-D3(BJ)": 3.44, "r²SCAN-D4": 3.41, "B2GP-PLYP-D3(BJ)": 3.51}, "agreement": "They agree on its sign, and span 0.10 eV (3% of ωB97M-V's).", "of_which_eV": {"zero-point": -0.19, "spin–orbit": 0.0}, "dissociation_energy_of_Mo(NtBu)2(NH2)⁻_into_these_in_ωB97M-V_eV": 4.63}, {"ion pair": "e⁻ + Mo(NtBu)2(NH2) → Mo(NtBu)2⁺ + NH2⁻ + e⁻", "eV": {"ωB97M-V": 9.66, "PBE0-D3(BJ)": 9.58, "r²SCAN-D4": 9.54, "B2GP-PLYP-D3(BJ)": 9.96}, "agreement": "They agree on its sign, and span 0.42 eV (4% of ωB97M-V's).", "of_which_eV": {"zero-point": -0.16, "spin–orbit": 0.0}}]}], "notes": ["In ωB97M-V the lowest dissociative ionisation here is e⁻ + Mo(NtBu)2(NH2) → Mo(NtBu)2⁺ + NH2 + 2 e⁻, at 10.33 eV. It's the lowest in the other methods too.", "In ωB97M-V the lowest dissociative attachment here is e⁻ + Mo(NtBu)2(NH2) → Mo(NtBu)2⁻ + NH2, at 2.68 eV. It's the lowest in the other methods too."]}, "structures": [{"species": "Mo(NtBu)2(NH2)", "spin": "doublet", "⟨S²⟩_in_ωB97M-V": 0.76, "in_ωB97X-D3(BJ)": {"parts": [{"part": "Mo", "count": 1, "Hirshfeld_charge_e": 0.64, "Hirshfeld_spin": 0.99}, {"part": "NtBu", "count": 2, "distances_Å": {"Mo–N": 1.731}, "Hirshfeld_charge_e": -0.24, "Hirshfeld_spin": 0.0}, {"part": "NH2", "count": 1, "distances_Å": {"Mo–N": 1.965}, "Hirshfeld_charge_e": -0.15, "Hirshfeld_spin": 0.01}], "angles_degrees": {"N–Mo–N": [116, 117, 118]}, "zero_point_energy_eV": 7.624, "atoms_Å": "Mo 0.000 0.000 0.000; C -3.834 0.448 -1.355; C -2.483 -0.026 -1.911; C -1.994 0.930 -3.007; C -2.604 -1.455 -2.458; N -1.516 -0.024 -0.834; H -4.170 -0.218 -0.546; H -3.744 1.467 -0.948; H -4.602 0.454 -2.145; H -1.865 1.945 -2.601; H -1.024 0.592 -3.403; H -2.717 0.972 -3.838; H -1.631 -1.802 -2.838; H -2.927 -2.143 -1.662; H -3.339 -1.497 -3.278; C 3.610 -0.963 -1.678; C 2.241 -0.449 -2.145; C 1.594 -1.455 -3.107; C 2.386 0.921 -2.822; N 1.398 -0.285 -0.981; H 4.067 -0.249 -0.975; H 3.500 -1.930 -1.164; H 4.289 -1.097 -2.535; H 0.614 -1.084 -3.443; H 1.441 -2.421 -2.603; H 2.230 -1.617 -3.992; H 3.030 0.848 -3.713; H 1.400 1.301 -3.131; H 2.832 1.648 -2.125; N 0.185 1.252 1.503; H -0.578 1.784 1.899; H 1.065 1.639 1.817"}}, {"species": "Mo(NtBu)2(NH2)⁺", "spin": "singlet", "spins_relaxed": ["singlet", "triplet"], "starts_relaxed": {"by the learned potential": 42, "by DFT": 3}, "in_ωB97X-D3(BJ)": {"parts": [{"part": "Mo", "count": 1, "Hirshfeld_charge_e": 0.97}, {"part": "NtBu", "count": 2, "distances_Å": {"Mo–N": 1.703}, "Hirshfeld_charge_e": 0.02}, {"part": "NH2", "count": 1, "distances_Å": {"Mo–N": 1.912}, "Hirshfeld_charge_e": 0.0}], "angles_degrees": {"N–Mo–N": [105, 111]}, "zero_point_energy_eV": 7.678, "atoms_Å": "Mo 0.000 0.000 0.000; C 1.600 3.303 -0.941; C 0.583 3.066 0.179; C -0.770 3.716 -0.143; C 1.123 3.561 1.528; N 0.335 1.638 0.322; H 2.542 2.772 -0.735; H 1.207 2.966 -1.910; H 1.824 4.377 -1.018; H -1.180 3.328 -1.087; H -0.638 4.804 -0.241; H -1.497 3.529 0.663; H 2.076 3.068 1.775; H 1.301 4.645 1.478; H 0.403 3.364 2.335; C -0.833 1.113 -3.452; C 0.057 -0.091 -3.119; C -0.477 -1.368 -3.782; C 1.519 0.163 -3.506; N 0.000 -0.296 -1.677; H -1.867 0.942 -3.117; H -0.845 1.268 -4.541; H -0.454 2.028 -2.977; H 0.137 -2.239 -3.507; H -1.518 -1.560 -3.482; H -0.448 -1.257 -4.877; H 1.910 1.060 -3.005; H 2.150 -0.698 -3.237; H 1.592 0.312 -4.593; N -1.814 -0.252 0.549; H -2.287 0.371 1.193; H -2.492 -0.765 -0.003"}}, {"species": "Mo(NtBu)2(NH2)⁻", "spin": "singlet", "spins_relaxed": ["singlet", "triplet"], "starts_relaxed": {"by the learned potential": 76, "by DFT": 6}, "in_ωB97X-D3(BJ)": {"parts": [{"part": "Mo", "count": 1, "Hirshfeld_charge_e": 0.31}, {"part": "NtBu", "count": 2, "distances_Å": {"Mo–N": 1.755}, "Hirshfeld_charge_e": -0.52}, {"part": "NH2", "count": 1, "distances_Å": {"Mo–N": 2.0}, "Hirshfeld_charge_e": -0.27}], "angles_degrees": {"N–Mo–N": [118, 121]}, "zero_point_energy_eV": 7.543, "atoms_Å": "Mo 0.000 0.000 0.000; C -3.938 0.111 -1.202; C -2.584 -0.344 -1.779; C -2.260 0.478 -3.038; C -2.651 -1.838 -2.135; N -1.557 -0.138 -0.798; H -4.167 -0.465 -0.290; H -3.885 1.176 -0.924; H -4.761 -0.028 -1.926; H -2.177 1.544 -2.773; H -1.288 0.162 -3.445; H -3.036 0.357 -3.816; H -1.679 -2.167 -2.535; H -2.854 -2.429 -1.228; H -3.439 -2.043 -2.883; C 3.599 -1.351 -1.440; C 2.311 -0.733 -2.015; C 1.611 -1.758 -2.923; C 2.655 0.526 -2.826; N 1.440 -0.367 -0.934; H 4.101 -0.622 -0.782; H 3.347 -2.236 -0.834; H 4.302 -1.652 -2.239; H 0.691 -1.317 -3.336; H 1.319 -2.639 -2.329; H 2.262 -2.081 -3.756; H 3.329 0.295 -3.672; H 1.729 0.978 -3.214; H 3.141 1.270 -2.175; N 0.135 0.599 1.904; H -0.646 0.842 2.495; H 0.997 0.716 2.416"}}], "notes_on_the_results": {"doubts": ["In the reference determinant of B2GP-PLYP-D3(BJ), Mo(NtBu)(NH2)⁺ is a mixture of spins (⟨S²⟩ is 2.29, against 2.00 for a pure triplet), which makes B2GP-PLYP-D3(BJ) less sure.", "In the reference determinant of B2GP-PLYP-D3(BJ), Mo(NtBu)(NH2)⁻ is a mixture of spins (⟨S²⟩ is 2.31, against 2.00 for a pure triplet), which makes B2GP-PLYP-D3(BJ) less sure.", "The methods disagree on the spin of Mo(NtBu)2: the singlet is lower in B2GP-PLYP-D3(BJ), by up to 0.08 eV. The relaxed Mo(NtBu)2 is taken as the triplet in every method.", "In the reference determinant of B2GP-PLYP-D3(BJ), Mo(NtBu)2⁺ is a mixture of spins (⟨S²⟩ is 1.30, against 0.75 for a pure doublet), which makes B2GP-PLYP-D3(BJ) less sure.", "In the reference determinant of B2GP-PLYP-D3(BJ), Mo(NtBu)2(NH2) at the anion's structure is a mixture of spins (⟨S²⟩ is 0.90, against 0.75 for a pure doublet), which makes B2GP-PLYP-D3(BJ) less sure."]}, "run_times": ["ωB97X-D3(BJ) relaxations of a neutral species, with its vibrations, and its single points in four functionals and with spin–orbit coupling, and its ions at that structure, its Hartree–Fock orbitals and its dipole in small fields, in PySCF, 2 runs (29 to 32 atoms): 3,590 to 3,711 s each on 16 vCPUs (AMD EPYC).", "search over the ions' shapes, conformers and spins, with the learned potential OrbMol-v2, 5 runs (3 to 32 atoms): 16 to 457 s each on 4 vCPUs (AMD EPYC, Intel Xeon).", "ωB97X-D3(BJ) relaxations of a cation, with its vibrations, and its single points in four functionals and with spin–orbit coupling, in PySCF, 2 runs (29 to 32 atoms): 2,464 to 3,662 s each on 16 vCPUs (AMD EPYC).", "ωB97X-D3(BJ) relaxations of an anion, with its vibrations, and its single points in four functionals and with spin–orbit coupling, in PySCF, 2 runs (29 to 32 atoms): 4,790 to 6,088 s each on 16 vCPUs (AMD EPYC).", "search over shapes, conformers and spins, with the learned potential OrbMol-v2, 2 runs (14 to 18 atoms): 24 to 113 s each on 4 vCPUs (AMD EPYC).", "ωB97X-D3(BJ) relaxations of a neutral species, with its vibrations, and its single points in four functionals and with spin–orbit coupling, and its ions at that structure, its Hartree–Fock orbitals and its dipole in small fields, in PySCF (18 atoms): 2,391 s on 8 vCPUs (AMD EPYC).", "ωB97X-D3(BJ) relaxations of a cation, with its vibrations, and its single points in four functionals and with spin–orbit coupling, in PySCF (18 atoms): 1,825 s on 8 vCPUs (AMD EPYC).", "ωB97X-D3(BJ) relaxations of an anion, with its vibrations, and its single points in four functionals and with spin–orbit coupling, in PySCF (18 atoms): 2,618 s on 8 vCPUs (AMD EPYC).", "ωB97X-D3(BJ) relaxations of a neutral species, with its vibrations, and its single points in four functionals and with spin–orbit coupling, and its ions at that structure, its Hartree–Fock orbitals and its dipole in small fields, in PySCF, 2 runs (3 to 14 atoms): 36 to 732 s each on 4 vCPUs (AMD EPYC).", "ωB97X-D3(BJ) relaxations of a cation, with its vibrations, and its single points in four functionals and with spin–orbit coupling, in PySCF, 2 runs (3 to 14 atoms): 22 to 588 s each on 4 vCPUs (AMD EPYC).", "ωB97X-D3(BJ) relaxations of an anion, with its vibrations, and its single points in four functionals and with spin–orbit coupling, in PySCF, 2 runs (3 to 14 atoms): 26 to 656 s each on 4 vCPUs (AMD EPYC)."]}